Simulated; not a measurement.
{"formula": "ZnSe2O5", "space_group": "Pbcn", "property": "point defect", "of": {"defect": "S on O's site", "site": ["O", "4c", 0, 0.4309, 0.25]}, "method": {"name": "HSE06 supercell at one k-point, with the atoms held where r²SCAN left them after a search in PBEsol, and corrected for its size", "program": "VASP 6.6.1, with our DFT code for the band gap and the permittivities, and pydefect 0.10.1 for the correction"}, "notes": ["VASP then ran HSE06 on six of the defect's structures and on the perfect cell, with the atoms held. Those are the states that were stable in r²SCAN or might become so, and the hybrid hasn't tested any other charge. The valence-band top is the perfect cell's highest level, moved by r²SCAN's step from its k-point to the true top, and the gap of 4.4 eV is HSE06's by our DFT code.", "An electron that might trap itself beside it wasn't sought.", "The remaining notes are on the crystal's structure and ground state.", "The gap in r²SCAN is typically 20 to 30% too narrow, by our tests."], "caution": "Some of these results are doubtful; see the notes after them.", "structure": {"cell": {"a": 6.801, "b": 10.436, "c": 6.055}, "sites": [["Zn", "4c", 0, 0.0597, 0.25], ["Se", "8d", 0.1319, 0.3453, 0.0296], ["O", "4c", 0, 0.4309, 0.25], ["O", "8d", 0.1579, 0.0668, 0.5448], ["O", "8d", 0.1951, 0.2097, 0.1569]], "relaxed_in": "r²SCAN", "starting_structure": "a calculated one from the Materials Project"}, "values": {"stable_charges": null, "transition_levels": null}, "ground_state": {"method": "r²SCAN", "program": "our DFT code", "energy_above_hull_meV_per_atom": 0, "magnetic_order": "none"}, "notes_on_the_results": {"notes": ["Charges from +4 to −2 were calculated, in a supercell of 128 atoms whose images lie 12.5 Å apart. There, at one mean-value k-point, away from Γ, VASP relaxed 26 defect structures with PBEsol, and then, with r²SCAN, the best at each charge that the defect held. A relaxation stops, often at its first step in the second functional, once it is predicted to gain under 4 meV more in the first or 8 meV in the second, and that gain is counted. One that runs out of steps may have up to 50 meV left. The size correction (after Kumagai and Oba) uses a static permittivity of 9.5 to 15.0 by axis. Of three sites it is on the one that is lowest at a charge of 0, by 0.08 and 0.18 eV in PBEsol. Its other charges were started only there, and on another site its levels may differ.", "Its levels in HSE06 aren't settled, since the study in r²SCAN, with self-interaction taken out, traps a hole on it, and the hybrid binds it less than that study does, and by under 0.6 eV if at all, on a structure from that study.", "Counting from the valence-band top, the study from r²SCAN's energies, in the same gap, has (+2/0) at 0.61 eV; (0/−2) at 3.20 eV. Not all of that study's levels are settled.", "These further numbers aren't settled. By HSE06's own states, at +2, +1, 0, −1 and −2, the metastable (+1/0) lies 0.22 eV above the valence-band top, (+2/0) lies 0.60 eV above the valence-band top and (0/−2) lies 1.09 eV below the conduction-band bottom."], "on_the_method": {"known_error": "This sort of defect wasn't checked systematically, but donors' levels deeper than 0.1 eV were 0.3 eV from measured ones on average, and anion vacancies' 0.5 eV."}}, "run_times": {"this_property": ["Our DFT code, r²SCAN single point (32 atoms, 24 k-points): 18 s on 4 vCPUs (AMD EPYC).", "Our DFT code, HSE06 single point with band energies (32 atoms, 18 k-points, bands at 1 k-point): 2.3 min on 16 vCPUs (AMD EPYC).", "Our DFT code, r²SCAN single point with band energies (32 atoms, 75 k-points, bands at 4 k-points): 12 s on 16 vCPUs (AMD EPYC).", "Our DFT code, r²SCAN DFPT Γ-point phonons, permittivity and Born charges with their ground state (32 atoms, 24 k-points, further k-points of its own for the field's response): 1.7 min on 16 vCPUs (AMD EPYC).", "pydefect, finite-size charge corrections, 37 runs: 2 to 8 s each on 4 vCPUs, summing to 2.0 min.", "Its runs, timed or not, include those on the perfect crystal, and the semilocal search for the defect's structures."]}}